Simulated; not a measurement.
{"material": "amorphous Ge₂₅Sb₁₈Se₅₇", "nominal_atomic_percent": {"Ge": 25.0, "Sb": 18.0, "Se": 57.0}, "how_its_cells_were_made": "A learned potential (a NEP) cooled 6 melts of about 100 atoms (starting temperature 1200 K) at 0.7 K/ps, under 0.3 GPa, and another, PET-MAD, annealed them. VASP, in r²SCAN+rVV10 without spin, then relaxed each glass's atoms and volume at 0 K. The melts were cooled under a load, which was chosen to bring six trial glasses near their measured densities. So fast a quench leaves more disorder than a real glass has, and the composition may really crystallise or unmix.", "cell": "Number 6 of 6. One cell's values scatter about the glass's.", "atoms_in_the_cell": {"Ge": 25, "Sb": 18, "Se": 57}, "structure": {"method": "A learned potential's quench, last relaxed in r²SCAN+rVV10 by our DFT code.", "cubic_cell_side_angstrom": 14.257, "positions_angstrom": {"Ge": [[8.95, 5.64, 4.14], [12.31, 12.11, 12.86], [5.59, 6.31, 4.97], [2.66, 0.38, 0.64], [9.47, 5.38, 8.04], [3.39, 9.01, 3.0], [10.43, 1.35, 9.25], [11.16, 3.47, 11.34], [13.48, 6.86, 8.83], [5.7, 11.02, 8.97], [2.53, 7.41, 10.17], [1.5, 4.44, 9.18], [4.38, 3.72, 13.98], [8.02, 13.8, 7.48], [11.57, 3.91, 13.89], [5.25, 11.3, 5.62], [11.03, 0.5, 0.31], [11.59, 8.03, 6.71], [0.91, 6.22, 2.98], [13.61, 5.51, 0.13], [6.98, 8.67, 11.39], [1.88, 6.72, 6.25], [11.42, 11.26, 5.75], [1.64, 12.17, 12.47], [1.37, 14.1, 6.46]], "Sb": [[2.88, 13.61, 4.0], [8.65, 12.05, 2.47], [10.15, 7.96, 10.74], [7.66, 12.65, 14.04], [12.06, 0.6, 5.97], [6.15, 0.37, 9.53], [7.03, 3.28, 6.87], [13.99, 2.19, 2.85], [4.78, 4.05, 3.61], [7.12, 0.99, 1.06], [7.11, 8.04, 1.2], [3.99, 0.32, 7.58], [0.2, 11.33, 7.43], [11.38, 12.97, 2.27], [0.49, 9.22, 11.87], [11.11, 7.87, 1.78], [5.03, 11.42, 0.3], [4.63, 3.47, 10.53]], "Se": [[4.55, 13.76, 1.89], [0.8, 13.8, 1.85], [14.19, 4.85, 7.44], [0.45, 5.78, 10.85], [4.45, 2.84, 6.78], [3.31, 13.84, 12.74], [9.75, 13.38, 9.22], [5.29, 13.88, 5.39], [9.45, 7.93, 8.15], [10.53, 13.64, 12.52], [0.44, 1.9, 5.67], [5.45, 5.13, 1.34], [9.25, 9.41, 0.68], [5.51, 8.7, 9.51], [5.76, 10.04, 2.49], [8.04, 6.54, 11.43], [14.07, 13.6, 12.36], [8.69, 10.22, 11.19], [1.45, 10.36, 14.0], [12.42, 10.37, 11.28], [9.56, 5.7, 1.84], [13.0, 1.92, 0.06], [0.46, 7.96, 4.5], [3.83, 5.26, 12.3], [4.12, 8.15, 5.32], [1.93, 10.92, 10.48], [10.47, 9.32, 4.86], [9.94, 13.03, 5.43], [12.33, 11.1, 0.73], [8.03, 0.22, 3.33], [5.64, 12.47, 10.83], [2.66, 11.05, 4.36], [13.07, 5.12, 2.58], [9.45, 2.25, 0.45], [3.52, 5.6, 8.71], [7.49, 11.35, 7.46], [2.52, 2.74, 0.9], [1.29, 8.41, 8.23], [13.56, 11.95, 4.97], [11.95, 10.63, 7.99], [8.99, 2.59, 10.69], [12.2, 7.43, 13.74], [12.53, 1.82, 10.25], [7.77, 3.52, 4.27], [2.2, 4.62, 4.18], [11.31, 5.38, 9.83], [7.51, 7.57, 4.26], [10.41, 2.34, 7.09], [10.75, 5.63, 5.68], [2.24, 2.35, 10.04], [11.58, 1.76, 3.66], [5.53, 2.11, 12.71], [5.56, 8.87, 13.3], [3.78, 11.44, 7.65], [1.55, 6.63, 0.75], [0.08, 13.75, 8.46], [6.55, 5.81, 7.13]]}}, "density": {"method": "The volume that VASP's r²SCAN+rVV10 gave after the learned potential's quench.", "known_error": "It was about 4% under the measured density in 32 chalcogenide glasses and films.", "g_per_cm3": 4.88}, "thermal_conductivity": {"method": "Calculated by the harmonic theory of Allen and Feldman, in r²SCAN+rVV10 without spin, by our plane-wave PAW DFT code. That relaxed the cell's atoms again at its volume, to 0.003 eV/Å, and found its force constants by perturbation theory, at 300 eV and Γ. They were interpolated to 4×4×4 wavevectors, with the long-ranged forces of the Born charges. A mode's diffusivity sums its couplings to the others by the heat flux, and we gave that sum's delta function a Gaussian's standard deviation of 0.38 meV, which is four spacings of the lower half of the modes. The modes have Bose–Einstein statistics, and the structure is frozen at every temperature. Anharmonicity, the long free paths of sound waves, any electrons' heat and a film's interfaces are left out.", "known_error": "It usually reads low, and it failed its check on changes. For about 35 chalcogenide glasses and films at room temperature, it gave a median of about 0.75 of the measured value, and 0.6 to 1.15 for eight in ten. Most bulk selenides read about 0.7, as did Ge₂Sb₂Te₅, the best-measured film, while one laboratory's films and two Te-rich glasses mostly read high. It followed the changes among bulk Ge–Ga–Se glasses, but among like tellurides it did worse than assuming none. Other temperatures are unchecked, and many such glasses soften or crystallise below 600 K.", "at_300_k_w_per_m_k": 0.171, "along_x_y_and_z_at_300_k_w_per_m_k": [0.169, 0.168, 0.175], "by_temperature_w_per_m_k": {"100 K": 0.153, "150 K": 0.163, "200 K": 0.167, "250 K": 0.169, "300 K": 0.171, "400 K": 0.172, "500 K": 0.172, "600 K": 0.173}}, "dielectric_response": {"method": "Perturbation theory in r²SCAN+rVV10 by our DFT code, on one shifted k-point, with the ions' part from the harmonic modes at Γ. One soft mode can dominate that part in a cell.", "known_error": "These weren't checked against measurements, and defect levels in a quenched cell's gap can inflate them. In 99 chalcogenide cells the electronic constant was a median 6% above that of a method in VASP, and the static one 9%. In this cell, the program warned that the k-points may be too few for this response.", "electronic_dielectric_constant": 10.1, "static_dielectric_constant": 27.1, "mean_born_charges_e": {"Ge": 2.42, "Sb": 2.72, "Se": -1.92}}, "run_times": ["r²SCAN+rVV10 relaxation, perturbation theory with a field and Allen–Feldman sums in our DFT code (100 atoms): 939 s on 16 vCPUs (AMD EPYC)."]}